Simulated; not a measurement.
{"formula": "Sr2Pb2EuCu3O8", "space_group": "P4/mmm", "property": "effective masses", "method": {"name": "r²SCAN without spin–orbit coupling or phonons, as the bare bands' conductivity masses, averaged over each edge's carriers at 300 K", "program": "The DFT code and BoltzTraP2 26.3.1", "known_error": "Our tests don't cover masses that fail their checks, or that are from a gap under 0.1 eV."}, "notes": ["Carrier masses, by BoltzTraP2 on the DFT code's bands in r²SCAN without spin–orbit coupling, whose gap is 0.08 eV. They are averaged over the carriers in all of a band edge's valleys at 300 K, with one relaxation time. The figures in these notes are only a guide, and aren't given as values.", "Values are capped at 50 mₑ. A heavier mass is only rough, and the interpolation's noise can make it far too light.", "The remaining notes are on the crystal's structure and ground state.", "r²SCAN puts Eu's filled 4f levels too high, which narrows the gap of a compound of divalent Eu or closes it, and its volume can be 5% too small. It also binds trivalent Eu too weakly, by about 0.6 eV for each Eu atom beyond its usual error, in our test against measurement. r²SCAN binds monovalent Cu in oxides too weakly against divalent Cu and the metal, by about 0.1 eV for each Cu atom in our test against measurement. So it makes Cu₂O unstable against CuO and Cu, though the real one is stable.", "Beside the open 4f shell of trivalent Ce, Eu or Yb, the gap in r²SCAN usually opens at the 4f levels, and was 4 to 8 times too narrow in our tests on five oxides.", "r²SCAN can choose the wrong magnetic order, or give one to a crystal that really has none."], "caution": "Some of these results are doubtful; see the notes after them.", "values": {"electron_mass_mₑ": null, "hole_mass_mₑ": null}, "structure": {"cell": {"a": 3.817, "c": 15.843}, "sites": [["Sr", "2g", 0, 0, 0.2215], ["Pb", "2h", 0.5, 0.5, 0.3875], ["Eu", "1a", 0, 0, 0], ["Cu", "1b", 0, 0, 0.5], ["Cu", "2h", 0.5, 0.5, 0.1065], ["O", "2g", 0, 0, 0.3838], ["O", "2h", 0.5, 0.5, 0.2516], ["O", "4i", 0, 0.5, 0.0957]], "relaxed_in": "r²SCAN", "starting_structure": "a calculated one from the Materials Project"}, "ground_state": {"method": "r²SCAN", "program": "dft", "energy_above_hull_meV_per_atom": 7, "magnetic_order": "antiferromagnetic"}, "notes_on_the_results": {"notes": ["Electrons: 12.3 mₑ in the ab plane and 17000 along c, with a harmonic mean of 18.4. Their density-of-states mass, with all bands and valleys, is 10.6 mₑ. At the edge's own wavevector, the next band of its spin lies 0.36 eV higher. Among the states within 0.1 eV of the edge, that vertical distance is no smaller.", "Holes: 0.40 mₑ in the ab plane and over 2700 along c, with a harmonic mean of 0.59. Their density-of-states mass, with all bands and valleys, is 1.72 mₑ. At the edge's own wavevector, the next band of its spin lies 0.14 eV lower. Among the states within 0.1 eV of the edge, that vertical distance falls to zero.", "The magnetic cell is twice as large as the crystal's primitive cell. That folds the bands, so the next band can be the same one, brought from another wavevector.", "With a gap under 0.1 eV the masses are unsure, since a slight error in the levels could close it, or change a light mass greatly.", "The remaining notes are on the crystal's structure and ground state.", "Its Eu has a moment of about 6 μB, which marks it as trivalent, or nearly so. The real trivalent ion has no moment in its ground state, since its orbital moment, which is left out here, cancels its spin. r²SCAN also puts its one empty majority-spin 4f level at or just above the Fermi level, which closes any real gap or makes it far too narrow.", "The ground state's band edges weren't searched for again with spin–orbit coupling, so its gap with that may be too wide."]}, "run_times": {"this_property": ["r²SCAN single point with band energies, 9 runs (32 atoms, 100 k-points, spin-polarised): from 52 s (bands at 2 k-points) to 4.8 min (bands at 160 k-points) on 16 vCPUs (AMD EPYC), summing to 28 min.", "BoltzTraP2, band interpolation and Boltzmann transport (32 atoms, 14 bands, 342 irreducible k-points): 11 s on 4 vCPUs (AMD EPYC).", "Together these used 7.5 vCPU-hours."]}}